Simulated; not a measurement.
{"formula": "LaZn2GaAl", "space_group": "Imm2", "property": "surface energy and work function", "of": {"face": "(0 1 1)", "terminations": ["Zn, with Zn at 0.52 Å and Ga at 1.43 Å beneath it as cut", "La, with Al at 0.99 Å beneath it as cut"]}, "method": {"name": "r²SCAN on a slab", "program": "dft", "known_error": "In our r²SCAN tests, work functions were 0.2 eV too low on average and up to 0.7 (37 faces of 16 crystals), and five elements' mean surface energies within 21% of measurement; compounds' are untested."}, "notes": ["The surface stress is rough: in our test on one face of a metal, it went from 0.8 to 1.9 N/m with the mesh and the thickness.", "The cut breaks 20.2 La–Zn (3.28 to 3.46 Å), 12.1 Zn–Al (2.56 to 3.01 Å), 8.1 La–Ga (3.23 Å), 4.0 La–Al (3.45 Å) and 4.0 Zn–Ga (2.61 Å) bonds per nm², for the two new faces together.", "The slab's two sides differ, so its energy and stress are their means, and any pair of numbers is in the order of the terminations.", "The slab is bare and stoichiometric. A learned potential (PET-OMat) chose its cut and starting positions, from which r²SCAN relaxed it, with its middle held. A reconstruction may have been missed, and no other thickness was tried."], "structure": {"cell": {"a": 4.245, "b": 4.258, "c": 10.859}, "sites": [["La", "2a", 0, 0, 0], ["Zn", "2a", 0, 0, 0.3799], ["Zn", "2b", 0, 0.5, 0.7489], ["Ga", "2a", 0, 0, 0.6095], ["Al", "2b", 0, 0.5, 0.2498]], "relaxed_in": "r²SCAN", "starting_structure": "a calculated one from the Alexandria database", "slab": {"atoms": 20, "thickness_A": 15.9, "surface_cell": {"a": 4.24, "b": 6.21, "gamma": 70.0}}}, "values": {"mean_surface_energy_J_per_m2": 1.33, "work_function_eV": [4.23, 2.29], "mean_tensile_surface_stress_averaged_over_directions_N_per_m": 0.6, "outer_atoms_move_out_from_slab_middle_A": [{"Zn": -0.3}, {"La": -0.19}]}, "ground_state": {"method": "r²SCAN", "program": "dft", "energy_above_hull_meV_per_atom": 6, "magnetic_order": "none"}, "notes_on_the_results": {"notes": ["Another cut of this face gives 1.36 J/m², as the mean of its two sides."]}, "run_times": {"this_property": ["The learned potential PET-OMat, first guess at the structure, which DFT may not use (5 atoms): 8 s on 4 vCPUs (AMD EPYC).", "The learned potential PET-OMat, screening and relaxations of candidate slabs, 3 runs (at most 112 atoms): from 40 s (1 face) to 2.2 min (12 faces) on 16 vCPUs (AMD EPYC), summing to 3.8 min.", "r²SCAN relaxation in a fixed cell, 5 runs (cell with vacuum): from 32 s (15 atoms, 81 k-points, 5 steps) to 2.9 min (40 atoms, 36 k-points, 5 steps) on 16 vCPUs (Intel Xeon), summing to 7.0 min.", "r²SCAN single point, 8 runs: from 28 s (5 atoms, 2,873 k-points) to 2.2 min (30 atoms, 81 k-points, cell with vacuum) on 16 vCPUs (Intel Xeon), summing to 9.2 min.", "r²SCAN single point, 2 runs (5 atoms): 2.1 min (2,028 k-points) and 2.5 min (2,025 k-points) on 4 vCPUs (Intel Xeon).", "Together these used 5.7 vCPU-hours.", "These runs were for 5 cuts of its faces together."]}}